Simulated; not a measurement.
{"molecule": "W(NMe2)", "what": "The cross section and rate for the ionisation of (dimethylamido)tungsten by electrons, with its polarisability, in the gas", "formula": "C2H6NW", "ligands": {"NMe2": "dimethylamido"}, "about": "Each species is calculated as one molecule in vacuum, in its lowest form found. Molecules are chosen to fill series, and some have never been made.", "series": ["The ions of M(NMe2), in the gas", "The ions of WX, in the gas", "The ions of WOₙ(NMe2), in the gas", "The ions of W(NtBu)ₙ(NMe2), in the gas"], "method": {"structure": "The lowest form found of the neutral, a quartet, from starts that the learned potential OrbMol-v2 proposed. It was relaxed in ωB97X-D3(BJ), in PySCF.", "cross_section": "The binary-encounter-Bethe (BEB) model of Kim and Rudd (Phys. Rev. A 50, 3954), a formula with no fitted constant, on the binding and kinetic energies of Hartree–Fock orbitals from PySCF 2.15.1. Those are in def2-TZVP. The level with the largest share (84%) of the orbital that ωB97X-D3(BJ)'s ion lacks is moved to ωB97M-V's vertical ionisation energy, as is any that lies above that, and the others keep Hartree–Fock's energies, which are often too deep. The rates depend strongly on those levels, so they're rougher than the peak. It's the total over all the ions that a collision gives, but leaves out excitation followed by autoionisation. Orbitals of like energies are listed together. Atoms beyond Ne have that basis uncontracted, and SBKJC core potentials, after Huo and Kim (Chem. Phys. Lett. 319, 576). Ionisation from those cores is left out.", "on_G₀W₀'s_levels": "The same sum, on ωB97X-D3(BJ)'s orbitals in that basis, with their binding energies from PySCF's G₀W₀ (density-fitted, by analytic continuation), and with no level moved. Each estimates a band of the photoelectron spectrum, without spin–orbit coupling, though beyond about 20 eV a real band often breaks up into satellites. Levels that DFT puts deeper than 40 eV only keep DFT's energies, and are marked so. A level's make-up is Löwdin's, in the free atoms' orbitals. Each spin has levels of its own, which only roughly stand for the ion's multiplets.", "dipole_and_polarisability": "ωB97M-V without its VV10 term, in PySCF, with all electrons in x2c-TZVPPall and diffuse functions. The polarisability is the electronic part alone, from the dipole in small static fields."}, "checks_against_measurements": ["On 1 measured peak cross section of a transition metal's compound, BEB on Hartree–Fock's levels is off by 0.30 Å² (2.0%), but that is too few to judge. BEB on G₀W₀'s levels is off by 9.7%.", "The rates, and the cross sections away from the peak, aren't checked.", "On 23 measured first photoelectron bands of transition metals' compounds (mostly closed shells), G₀W₀ is off by a mean of 0.25 eV (2.6%) and at most 0.7 eV, which passes the limit of 5% that was set beforehand. Their deeper levels aren't checked.", "On 16 measured polarisabilities (of hydrides, halides, three metallocenes and OsO4), ωB97M-V is off by a mean of 0.31 Å³ (3.6%), which passes the limit of 6% that was set beforehand, as do its trends. It had no case like this one, so this counts as unchecked."], "vertical_ionisation_energy_eV": {"ωB97M-V": 6.58, "PBE0-D3(BJ)": 6.15, "r²SCAN-D4": 6.03, "B2GP-PLYP-D3(BJ)": 6.45, "CCSD(T)": 6.5}, "Hartree–Fock_orbitals_[binding_eV,kinetic_eV,electrons]": [[5.5, 9.1, 1, "moved to the ionisation energy"], [8.4, 22.7, 1], [9.6, 48.2, 1], [9.9, 44.5, 2], [10.0, 36.8, 1], [11.0, 41.7, 1], [13.7, 41.6, 2], [14.6, 33.3, 2], [15.3, 27.7, 2], [17.0, 34.8, 2], [17.2, 25.6, 1], [17.7, 28.9, 2], [17.9, 31.3, 1], [23.1, 41.0, 2], [26.5, 37.2, 2], [32.7, 48.2, 2], [49.4, 51.1, 2], [51.1, 49.6, 1], [55.4, 49.0, 3], [91.1, 37.1, 1], [94.7, 36.0, 1], [306.5, 435.9, 4], [423.7, 601.9, 2]], "BEB_cross_section_Å²": {"8 eV": 0.505, "10 eV": 1.37, "12 eV": 2.59, "15 eV": 4.23, "20 eV": 6.96, "30 eV": 10.6, "50 eV": 13.2, "70 eV": 13.5, "100 eV": 12.9, "200 eV": 10.1, "500 eV": 5.87, "1000 eV": 3.55}, "its_peak": {"eV": 66, "Å²": 13.5}, "BEB_rate_coefficient_for_Maxwellian_electrons_m³_per_s": {"kT = 2 eV": {"value": 1.6e-15, "with_the_methods'_highest_and_lowest_ionisation_energies": [1.6e-15, 2.2e-15]}, "kT = 3 eV": {"value": 7.5e-15, "with_the_methods'_highest_and_lowest_ionisation_energies": [7.5e-15, 9.3e-15]}, "kT = 5 eV": {"value": 3.2e-14, "with_the_methods'_highest_and_lowest_ionisation_energies": [3.2e-14, 3.6e-14]}, "kT = 10 eV": {"value": 1.2e-13, "with_the_methods'_highest_and_lowest_ionisation_energies": [1.2e-13, 1.3e-13]}}, "on_G₀W₀'s_levels": {"G₀W₀_levels_[binding_eV,kinetic_eV,electrons,make-up]": [[6.0, 14.1, 1, "84% W 6s"], [7.4, 42.7, 2, "98% W 5d"], [7.6, 20.4, 1, "73% W 6s, 25% W 5d"], [7.6, 45.8, 1, "94% W 5d"], [9.7, 40.8, 2, "57% N 2p"], [12.6, 42.7, 2, "35% N 2p, 26% C 2p"], [13.7, 33.6, 2, "54% C 2p, 33% H 1s"], [14.4, 28.3, 2, "59% C 2p, 38% H 1s"], [15.7, 36.0, 2, "44% C 2p, 30% N 2p"], [16.0, 27.0, 2, "50% C 2p, 24% H 1s"], [16.4, 31.0, 2, "45% C 2p, 24% N 2p"], [20.6, 42.0, 2, "31% H 1s, 24% C 2s"], [23.4, 38.4, 2, "47% C 2s, 30% H 1s"], [27.9, 48.9, 2, "44% N 2s, 26% C 2s"], [46.0, 50.7, 2, "100% W 5p", "DFT's"], [47.4, 49.7, 1, "97% W 5p", "DFT's"], [48.8, 49.6, 3, "99% W 5p", "DFT's"], [83.4, 37.2, 2, "99% W 5s", "DFT's"], [280.4, 435.5, 4, "99% C 1s", "DFT's"], [392.7, 601.4, 2, "100% N 1s", "DFT's"]], "BEB_cross_section_Å²": {"8 eV": 0.954, "10 eV": 2.59, "12 eV": 4.17, "15 eV": 6.26, "20 eV": 9.57, "30 eV": 13.7, "50 eV": 16.3, "70 eV": 16.4, "100 eV": 15.5, "200 eV": 11.9, "500 eV": 6.83, "1000 eV": 4.1}, "its_peak": {"eV": 62, "Å²": 16.5}, "BEB_rate_coefficient_for_Maxwellian_electrons_m³_per_s": {"kT = 2 eV": 2.8e-15, "kT = 3 eV": 1.2e-14, "kT = 5 eV": 4.6e-14, "kT = 10 eV": 1.6e-13}, "agreement": "Its first level, at 6.02 eV, is 6% below ωB97M-V's vertical ionisation energy without its spin–orbit shift. Its peak is 22% above that on Hartree–Fock's levels, and its rate at kT = 3 eV is 60% above theirs."}, "in_ωB97M-V": {"dipole_moment_D": 2.08, "mean_polarisability_Å³": 16.6}, "atoms_in_ωB97X-D3(BJ)_Å": "W 0.000 0.000 0.000; C -1.001 1.779 -2.109; N -1.109 1.325 -0.731; C -2.156 1.991 0.028; H -1.939 1.600 -2.647; H -0.776 2.851 -2.143; H -0.200 1.239 -2.617; H -1.972 3.071 0.070; H -2.181 1.603 1.048; H -3.134 1.820 -0.435", "run_times": ["ωB97X-D3(BJ) relaxations of a neutral species, with its vibrations, and its single points in four functionals and with spin–orbit coupling, and its ions at that structure, its Hartree–Fock orbitals and its dipole in small fields, in PySCF (10 atoms): 1,423 s on 4 vCPUs (AMD EPYC).", "ωB97X-D3(BJ) single points of a neutral and its cation, with the neutral's Hartree–Fock orbitals and G0W0 levels, in PySCF (10 atoms): 61 s on 4 vCPUs (Intel Xeon)."]}